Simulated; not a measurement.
{"formula": "ScAgSn", "space_group": "P-62m", "property": "band gap", "method": {"name": "HSE06, without phonons or spin–orbit coupling, but for the values that name the coupling", "program": "dft", "known_error": "In our tests HSE06 closed several narrow gaps, of up to 0.3 eV, and an optical one of 0.75 eV. A zero can also be false where the real crystal has a lower symmetry."}, "notes": ["The remaining notes are on the crystal's structure and ground state.", "A real form can lie above another if it is made at high pressure or temperature. DFT can also misrank two forms, as r²SCAN puts rutile above anatase, and hcp Co above bcc."], "caution": "The crystal's structure or ground state is in some doubt; see the notes after the results.", "structure": {"cell": {"a": 7.154, "c": 4.326}, "sites": [["Sc", "3f", 0.4314, 0, 0], ["Ag", "3g", 0.7523, 0, 0.5], ["Sn", "1a", 0, 0, 0], ["Sn", "2d", "1/3", "2/3", 0.5]], "relaxed_in": "r²SCAN", "starting_structure": "a measured one from the Crystallography Open Database"}, "values": {"band_gap_eV": 0.0, "band_gap_with_spin_orbit_eV": 0.0}, "ground_state": {"method": "r²SCAN", "program": "dft", "energy_above_hull_meV_per_atom": 8, "band_gap_eV": 0.0, "band_gap_with_spin_orbit_eV": 0.0, "magnetic_order": "none"}, "notes_on_the_results": {"notes": ["The valence and conduction bands overlap, by at least 0.54 eV.", "When HSE06 is made self-consistent with spin–orbit coupling, any gap is still under 0.05 eV.", "The remaining notes are on the crystal's structure and ground state.", "The crystal's relaxation began in space group Ima2 with 18 atoms in the primitive cell, and ended within 0.03 Å of the higher symmetry of space group P-62m.", "The crystal lies 8 meV per atom above another structure of this formula, one built by analogy with a form of LuAgSn, in space group P6_3mc."]}, "run_times": {"this_property": ["HSE06 single point with band energies (9 atoms, 112 k-points, bands at 5 k-points): 2.2 min on 16 vCPUs (AMD EPYC).", "HSE06+SOC single point with band energies (9 atoms, 112 k-points, bands at 2 k-points): 4.6 min on 32 vCPUs (AMD EPYC).", "Together these used 3.0 vCPU-hours."]}}